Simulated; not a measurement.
{"formula": "CsNb(PO4)2", "space_group": "C2/m", "property": "Seebeck coefficient against doping and temperature", "of": {"carriers": "electrons"}, "method": {"name": "Boltzmann equation at a constant relaxation time, on r²SCAN's bands with spin–orbit coupling", "program": "The DFT code and BoltzTraP2 26.3.1", "known_error": "In our only tests with gaps over 1 eV in r²SCAN, on three oxides and TiCoSb, whose gaps reach 2.2 eV, it fell short of all 14 measured coefficients, typically by a third. Our checks add no k-points between the lines that a note describes, so a value can occasionally be off by several times what they show, above all where many bands cross near an edge, as in a supercell."}, "notes": ["Each mass is that of one parabolic band with as many electrons and the same conductivity or Seebeck coefficient.", "While one sign of carrier conducts, the coefficient depends on how the relaxation time changes with energy, and not on its length. The second set of values has scattering in proportion to the density of states, which in doped crystals missed measurements by more, nearly always falling short, and sometimes had the wrong sign.", "Doping only moves the Fermi level in the static crystal's bands, which is crude at 10²¹ per cm³. Phonon drag and polarons are left out, and whether the crystal can be so doped or so heated isn't calculated.", "The remaining notes are on the crystal's structure and ground state.", "In a wide-gap oxide of Ti, V, Nb, Ta, Mo or W, the gap in r²SCAN is typically 0 to 15% below the measured edge of absorption, by our tests."], "caution": "Some of these results are doubtful; see the notes after them.", "values": {"net_doping_per_cm3": [1e+18, 1e+19, 1e+20, 1e+21], "seebeck_coefficient_microvolt_per_K": {"300 K": [-605, -408, -218, -86], "600 K": [-708, -509, -314, -138], "900 K": [-760, -561, -364, -176]}, "seebeck_coefficient_with_scattering_by_density_of_states_microvolt_per_K": {"300 K": [-553, -355, -166, -41], "600 K": [-642, -444, -249, -82], "900 K": [-697, -499, -302, -120]}, "seebeck_coefficient_by_axis_microvolt_per_K": {"best conducting": {"300 K": [-616, -418, -229, -94], "600 K": [-715, -516, -320, -136], "900 K": [-758, -560, -362, -168]}, "second": {"300 K": [-580, -382, -187, -39], "600 K": [-683, -485, -291, -151], "900 K": [-769, -571, -376, -208]}, "third": {"300 K": [-522, -324, -134, -22], "600 K": [-615, -417, -222, -54], "900 K": [-670, -472, -275, -91]}}, "conductivity_over_relaxation_time_1e18_per_ohm_m_s": {"300 K": [0.017, 0.17, 1.6, 13], "600 K": [0.014, 0.14, 1.3, 11], "900 K": [0.011, 0.11, 1.1, 9.8]}, "conductivity_over_relaxation_time_by_axis_1e18_per_ohm_m_s": {"best conducting": {"300 K": [0.036, 0.36, 3.6, 34], "600 K": [0.032, 0.32, 3.2, 29], "900 K": [0.027, 0.27, 2.6, 24]}, "second": {"300 K": [0.013, 0.13, 1.2, 5.5], "600 K": [0.0082, 0.081, 0.77, 5.5], "900 K": [0.0065, 0.064, 0.63, 5.6]}, "third": {"300 K": [0.00074, 0.0072, 0.054, 0.16], "600 K": [0.0003, 0.0029, 0.026, 0.12], "900 K": [0.00016, 0.0016, 0.015, 0.087]}}, "fermi_level_above_the_conduction_band_bottom_eV": {"300 K": [-0.12, -0.06, 0.01, 0.12], "600 K": [-0.3, -0.18, -0.06, 0.1], "900 K": [-0.51, -0.33, -0.15, 0.06]}, "conductivity_mass_in_electron_masses": {"300 K": [1.7, 1.7, 1.8, 2.1], "600 K": [2.1, 2.1, 2.1, 2.5], "900 K": [2.5, 2.5, 2.6, 2.9]}, "seebeck_mass_in_electron_masses": {"300 K": [2.4, 2.4, 2.4, 3.0], "600 K": [2.6, 2.6, 2.6, 2.7], "900 K": [2.6, 2.6, 2.6, 2.6]}, "highest_power_factor_over_relaxation_time_1e10_W_per_m_K2_s": {"300 K": 10, "600 K": 22, "900 K": 30}, "doping_at_that_power_factor_per_cm3": {"300 K": 7e+20, "600 K": 7e+20, "900 K": 1e+21}, "seebeck_coefficient_at_that_power_factor_microvolt_per_K": {"300 K": -102, "600 K": -160, "900 K": -176}, "gap_of_these_bands_eV": 3.17}, "structure": {"cell": {"a": 8.737, "b": 5.26, "c": 8.863, "beta": 93.48}, "sites": [["Cs", "2a", 0, 0, 0], ["Nb", "2c", 0, 0, 0.5], ["P", "4i", 0.3569, 0, 0.6924], ["O", "4i", 0.2114, 0, 0.5811], ["O", "4i", 0.322, 0, 0.8535], ["O", "8j", 0.0482, 0.264, 0.3517]], "relaxed_in": "r²SCAN", "starting_structure": "a measured one from the Crystallography Open Database"}, "ground_state": {"method": "r²SCAN", "program": "dft", "energy_above_hull_meV_per_atom": 0, "magnetic_order": "none"}, "notes_on_the_results": {"notes": ["The bands have a gap of 3.17 eV, against a gap of 3.19 eV without spin–orbit coupling.", "Within 0.3 eV of their bottom, the conduction bands have minima at Γ (one valley), at the zone-boundary point k = (1, 0, 0) (one valley, 0.10 eV higher) and at Γ (one valley, 0.21 eV higher). Here k is in the reciprocal axes of the conventional cell. Valleys with a barrier of under 15 meV between them count as one. Where two bands cross, the interpolation can make the crossing look like a valley.", "The sums count the calculated bands' states within 1.2 eV of the band edges, with BoltzTraP2's limit on the Fermi function's argument (fd._FD_XMAX) set to 60. For the second set, our script finds the mean squared velocity at each energy in bins of 0.005 meV, on up to eight randomly shifted k-meshes.", "BoltzTraP2 interpolated the bands from 418 k-points that symmetry leaves distinct, and misses further points near the edges by about 1 meV. The crystal's lattice planes lie up to 8.8 Å apart, so each k-point near a band edge was put on a line of 12 across the zone, at right angles to those planes. As a check, the sums were repeated with lines of half as many, and with a Fourier series that is smoother from one line to the next, each time with other random shifts. That changes the given tables of Seebeck coefficients and conductivities by 1% or less, with a coefficient's size taken as at least 86 μV/K and at most 500.", "The values without an axis are for grains of all orientations side by side. In so low a symmetry the axes are the conductivity's principal ones, which are found anew at each doping and temperature. It can conduct under 5% as well along the third as it does at best, so the coefficient there is of little use.", "The highest power factor is sought among the dopings of 10¹⁷ to 10²¹ per cm³ that give the coefficient the carriers' own sign, and leave the Fermi level within 0.5 eV of the gap. At 900 K it is still rising at one of those limits."]}, "run_times": {"this_property": ["r²SCAN+SOC single point with band energies, 3 runs (12 atoms, 50 k-points): from 6 s (bands at 14 k-points) to 23 s (bands at 127 k-points) on 16 vCPUs (Intel Xeon), summing to 43 s.", "r²SCAN+SOC single point with band energies, 2 runs (12 atoms, 50 k-points, bands at 133 k-points): 2.5 to 3.5 min each on 4 vCPUs (Intel Xeon).", "BoltzTraP2, band interpolation and Boltzmann transport, 3 runs (12 atoms, 9 bands): from 11 s (223 irreducible k-points) to 13 s (418 irreducible k-points) on 4 vCPUs (AMD EPYC), summing to 36 s.", "BoltzTraP2, band interpolation and search for valleys (12 atoms, 9 bands, 158 irreducible k-points): 3 s on 4 vCPUs (Intel Xeon).", "Together these used 38 vCPU-minutes."]}}